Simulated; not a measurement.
{"formula": "Sr4Ca3Pt2", "space_group": "C2/m", "property": "Bader charges", "method": {"name": "r²SCAN, with Bader's analysis of the density", "program": "our DFT code", "known_error": "In our tests on over 100 crystals, our DFT code's and VASP's mean charges of an element differed by 0.01 e in the median, and by about 0.3 e at most, in perchlorates, where our DFT code's match a calculation with all the electrons."}, "notes": ["Sites are numbered by element in the order of the structure's list, and are given only where an element's atoms differ by 0.05 e or more.", "A Bader charge is not an oxidation state: in a salt it's usually smaller, and in an alloy it also counts how the atoms share the space.", "Our own script averages the atoms' charges, and gives any maximum of the density on a bond between two like atoms of a non-metal or metalloid to those atoms.", "Electrons between the atoms, as in an electride, count as an atom's unless the density has a maximum there.", "The values leave out spin–orbit coupling."], "values": {"mean_charges_e": {"Sr": 0.86, "Ca": 0.56, "Pt": -2.58}, "charges_of_unlike_sites_e": {"Sr1": 0.98, "Sr2": 0.75, "Ca1": 1.18, "Ca2": 0.26}, "mean_basin_volumes_Å3": {"Sr": 33.5, "Ca": 33.2, "Pt": 51.3}}, "structure": {"cell": {"a": 17.929, "b": 4.202, "c": 9.876, "beta": 115.35}, "sites": [["Sr", "4i", 0.2272, 0, 0.1361], ["Sr", "4i", 0.375, 0, 0.6241], ["Ca", "2a", 0, 0, 0], ["Ca", "4i", 0.0762, 0, 0.7106], ["Pt", "4i", 0.3958, 0, 0.0722]], "relaxed_in": "r²SCAN", "starting_structure": "a calculated one from the Alexandria database"}, "ground_state": {"method": "r²SCAN", "program": "our DFT code", "energy_above_hull_meV_per_atom": 67, "magnetic_order": "none"}, "run_times": {"this_property": ["Our DFT code, r²SCAN single point with Bader charges (9 atoms, 288 k-points): 16 s on 16 vCPUs (AMD EPYC)."]}}